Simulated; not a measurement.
{"material": "amorphous Zr₆₂Ta₂₄Hf₁₄ oxide", "nominal_atomic_percent": {"Hf": 4.49, "O": 67.95, "Ta": 7.69, "Zr": 19.87}, "how_its_cells_were_made": "The learned potential PET-MAD-S 1.6 cooled 6 melts of about 102 atoms (starting temperature 3900 to 4500 K) at 85 to 98 K/ps, with its pressure corrected to DFT's, to 45% of their starting temperature, and then to 300 K in a few ps. VASP, in r²SCAN+rVV10 without spin, then relaxed each glass's atoms and volume at 0 K. Springs kept the hot anions from pairing. So fast a quench leaves more disorder than a real glass has, and the composition may really crystallise or unmix.", "cell": "Number 2 of 6. One cell's values scatter about the glass's.", "atoms_in_the_cell": {"Hf": 5, "O": 70, "Ta": 8, "Zr": 20}, "structure": {"method": "A learned potential's quench, last relaxed in r²SCAN+rVV10 by our DFT code.", "cubic_cell_side_angstrom": 10.814, "positions_angstrom": {"Hf": [[4.22, 4.86, 0.71], [3.38, 10.29, 8.56], [8.57, 2.77, 3.9], [3.09, 3.67, 4.23], [6.69, 7.06, 0.3]], "O": [[8.65, 9.2, 10.31], [4.5, 2.86, 1.67], [10.43, 1.07, 7.52], [1.12, 2.97, 8.42], [7.41, 4.37, 5.4], [7.49, 10.57, 8.15], [6.48, 0.02, 2.91], [1.85, 8.71, 0.4], [9.96, 1.68, 2.84], [0.37, 5.38, 9.79], [3.83, 6.97, 6.2], [5.24, 9.25, 4.81], [4.93, 9.53, 7.25], [2.77, 10.45, 3.77], [8.27, 1.7, 5.63], [2.81, 5.28, 8.36], [9.72, 9.12, 7.23], [8.24, 4.84, 3.21], [6.17, 5.29, 1.56], [6.1, 5.81, 7.62], [4.6, 3.52, 9.82], [3.53, 1.18, 7.43], [10.23, 0.3, 0.04], [10.1, 3.72, 4.82], [6.62, 8.14, 9.33], [10.59, 9.75, 2.49], [0.62, 2.5, 0.47], [10.7, 7.91, 9.61], [5.05, 10.58, 9.69], [2.01, 7.9, 3.32], [4.07, 2.01, 4.84], [0.91, 1.21, 5.39], [6.81, 2.77, 7.78], [6.42, 2.81, 3.71], [7.32, 0.87, 0.21], [7.69, 7.35, 2.13], [2.09, 2.42, 2.9], [0.27, 9.55, 4.79], [9.36, 2.33, 9.49], [1.66, 0.29, 1.54], [1.28, 10.29, 8.78], [5.91, 0.7, 5.97], [7.43, 4.23, 9.77], [4.69, 3.65, 7.24], [10.35, 7.53, 1.75], [9.62, 4.17, 0.53], [3.95, 5.25, 2.78], [2.63, 3.61, 0.4], [8.97, 6.14, 7.8], [7.07, 8.07, 6.94], [4.89, 4.44, 4.83], [1.4, 7.37, 7.48], [9.94, 6.84, 4.51], [6.3, 9.05, 0.85], [4.17, 0.37, 1.4], [7.83, 2.65, 1.88], [7.79, 9.31, 4.62], [2.32, 3.58, 6.18], [2.52, 9.84, 6.57], [9.34, 3.61, 7.34], [2.69, 1.33, 9.94], [3.5, 8.21, 9.02], [5.97, 6.73, 4.09], [2.45, 5.96, 0.37], [2.3, 5.61, 4.7], [0.34, 5.14, 6.59], [8.5, 6.41, 10.58], [4.49, 8.19, 2.51], [0.36, 5.16, 2.2], [5.2, 6.01, 10.1]], "Ta": [[0.92, 4.5, 0.58], [6.26, 4.98, 3.52], [2.13, 5.86, 6.7], [2.82, 1.78, 1.14], [5.92, 4.33, 8.68], [6.72, 9.7, 6.09], [0.14, 8.1, 3.55], [6.79, 10.11, 10.08]], "Zr": [[9.3, 4.6, 9.2], [8.4, 1.6, 7.66], [9.29, 2.02, 0.74], [3.16, 2.96, 8.35], [5.11, 7.54, 7.86], [10.56, 9.17, 0.4], [0.77, 0.55, 3.46], [3.03, 9.48, 1.95], [0.57, 1.27, 9.46], [3.8, 6.91, 4.11], [6.5, 8.83, 3.06], [6.09, 1.57, 1.89], [5.9, 2.75, 5.8], [9.18, 5.88, 1.73], [1.79, 7.17, 9.59], [0.53, 10.16, 6.73], [9.21, 5.35, 5.85], [0.36, 2.94, 6.44], [3.9, 0.04, 5.49], [8.78, 8.05, 8.54]]}}, "density": {"method": "The volume that VASP's r²SCAN+rVV10 gave after the learned potential's quench.", "known_error": "It was 4% from the measured density (root mean square) in 45 oxide glasses and dense films.", "g_per_cm3": 6.94}, "thermal_conductivity": {"method": "Calculated by the harmonic theory of Allen and Feldman, in r²SCAN+rVV10 without spin, by our plane-wave PAW DFT code. That relaxed the cell's atoms again at its volume, to 0.003 eV/Å, and found its force constants by perturbation theory, at 500 eV and Γ. They were interpolated to 4×4×4 wavevectors, with the long-ranged forces of the Born charges. A mode's diffusivity sums its couplings to the others by the heat flux, and we gave that sum's delta function a Gaussian's standard deviation of 1.1 meV, which is four spacings of the lower half of the modes. The modes have Bose–Einstein statistics, and the structure is frozen at every temperature. Anharmonicity, the long free paths of sound waves, any electrons' heat and a film's interfaces are left out.", "known_error": "It usually reads low, and it failed its check on films. For about 55 bulk oxide glasses at room temperature, it gave a median 0.8 of the measured value, and 0.65 to 1.1 for eight in ten. About a quarter of those were measured as diffusivities, which we multiplied by our own heat capacities. For 19 oxide and nitride films the median was 0.8 too, but that range was 0.5 to 1.6, and it predicted the changes between one laboratory's films no better than assuming none. In–Zn and In–Ga–Zn oxides read 0.45 to 0.75, and no oxide of Hf or Zr could be checked. Other temperatures are nearly unchecked, and the cold values can be much lower still, as Si₃N₄'s was at 100 K.", "at_300_k_w_per_m_k": 0.903, "along_x_y_and_z_at_300_k_w_per_m_k": [0.899, 0.919, 0.891], "by_temperature_w_per_m_k": {"100 K": 0.409, "150 K": 0.592, "200 K": 0.73, "250 K": 0.83, "300 K": 0.903, "400 K": 0.994, "500 K": 1.05, "600 K": 1.08}}, "dielectric_response": {"method": "Perturbation theory in r²SCAN+rVV10 by our DFT code, on a shifted 2×2×2 mesh, with the ions' part from the harmonic modes at Γ. One soft mode can dominate that part in a cell.", "known_error": "These weren't themselves checked against measurements. In 356 oxide cells both constants were a median 2% above those of a method in VASP, whose static constant erred by about 25% against measured oxides. That one was 1.6 to 1.8 times too high for five of nine films with much La or Zr, and only 0.4 to 0.6 of the four highest measured constants, those of Nb₂O₅, SrTa₂O₆, LaLuO₃ and a bismuth borate.", "electronic_dielectric_constant": 4.68, "static_dielectric_constant": 21.2, "mean_born_charges_e": {"Hf": 5.03, "O": -2.52, "Ta": 5.66, "Zr": 5.29}}, "run_times": ["r²SCAN+rVV10 relaxation, perturbation theory with a field and Allen–Feldman sums in our DFT code (103 atoms): 766 s on 16 vCPUs (AMD EPYC)."]}